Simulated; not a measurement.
{"material": "amorphous Si₅₅Li₃₃Y₁₂ oxide", "nominal_atomic_percent": {"Li": 13.5, "O": 59.1, "Si": 22.49, "Y": 4.91}, "how_its_cells_were_made": "The learned potential PET-MAD-S 1.6 cooled 6 melts of about 98 atoms (starting temperature 3900 to 4300 K) at 110 to 120 K/ps, with its pressure corrected to DFT's, to 45% of their starting temperature, and then to 300 K in a few ps. VASP, in r²SCAN+rVV10 without spin, then relaxed each glass's atoms and volume at 0 K. Springs kept the hot anions from pairing. So fast a quench leaves more disorder than a real glass has, and the composition may really crystallise or unmix.", "cells": 6, "density": {"method": "The volume that VASP's r²SCAN+rVV10 gave after the learned potential's quench.", "known_error": "It was 4% from the measured density (root mean square) in 45 oxide glasses and dense films.", "g_per_cm3": 2.76}, "thermal_conductivity": {"method": "Calculated by the harmonic theory of Allen and Feldman, in r²SCAN+rVV10 without spin, by our plane-wave PAW DFT code. That relaxed each cell's atoms again at its volume, to 0.003 eV/Å, and found its force constants by perturbation theory, at 500 eV and Γ. They were interpolated to 4×4×4 wavevectors, with the long-ranged forces of the Born charges. A mode's diffusivity sums its couplings to the others by the heat flux, and we gave that sum's delta function a Gaussian's standard deviation of 1.4 meV, which is four spacings of the lower half of the modes. The modes have Bose–Einstein statistics, and the structure is frozen at every temperature. Anharmonicity, the long free paths of sound waves, any electrons' heat and a film's interfaces are left out.", "known_error": "It usually reads low, and it failed its check on films. For about 55 bulk oxide glasses at room temperature, it gave a median 0.8 of the measured value, and 0.65 to 1.1 for eight in ten. About a quarter of those were measured as diffusivities, which we multiplied by our own heat capacities. For 19 oxide and nitride films the median was 0.8 too, but that range was 0.5 to 1.6, and it predicted the changes between one laboratory's films no better than assuming none. In–Zn and In–Ga–Zn oxides read 0.45 to 0.75, and no oxide of Hf or Zr could be checked. Other temperatures are nearly unchecked, and the cold values can be much lower still, as Si₃N₄'s was at 100 K.", "numerical_tests": "In tests on three to fourteen oxide cells each, other k-points, a higher cutoff or HSE06 moved the value at 300 K by under 2%. Twice the atoms moved Al₂O₃'s by 2%, and SiO₂'s by −1 ± 8%. VASP's force constants, with our own sum, agreed within 3% in two cells.", "at_300_k_w_per_m_k": 0.861, "its_standard_error_over_the_cells": 0.01, "by_cell_at_300_k_w_per_m_k": {"1": 0.876, "2": 0.814, "3": 0.904, "4": 0.873, "5": 0.831, "6": 0.867}, "thermal_diffusivity_at_300_k_mm2_per_s": 0.408, "by_temperature_w_per_m_k": {"100 K": 0.424, "150 K": 0.593, "200 K": 0.712, "250 K": 0.797, "300 K": 0.861, "400 K": 0.947, "500 K": 1.0, "600 K": 1.04}}, "minimum_thermal_conductivity": {"method": "Cahill and Pohl's formula, for comparison, with the speeds of sound from Voigt's averages of VASP's r²SCAN+rVV10 elastic constants. For those a learned potential proposed how the ions follow a strain.", "known_error": "For about 75 oxides and nitrides, the value at 300 K was a median 1.0 times the measured one, and 0.7 to 1.6 for eight in ten. Such cells' Young's moduli average about a fifth under the measured ones, so the speeds are probably a tenth low.", "longitudinal_and_transverse_speeds_km_per_s": [5.52, 3.2], "at_300_k_w_per_m_k": 1.1, "at_high_temperature_w_per_m_k": 1.2}, "thermodynamics": {"method": "Our harmonic sums over the same r²SCAN+rVV10 modes of our DFT code, at constant volume.", "known_error": "They weren't checked against measurements. They leave out anharmonicity, expansion, the glass transition and the configurational entropy.", "heat_capacity_j_per_g_k": {"100 K": 0.279, "150 K": 0.441, "200 K": 0.573, "250 K": 0.679, "300 K": 0.765, "400 K": 0.889, "500 K": 0.969, "600 K": 1.02}, "vibrational_entropy_at_300_k_j_per_k_and_mole_of_atoms": 15.6, "zero_point_energy_mev_per_atom": 91.9}, "vibrations": {"method": "Our sums over the same harmonic r²SCAN+rVV10 modes and Allen–Feldman diffusivities of our DFT code, with the cells pooled. A participation ratio is 1 where all atoms share a mode's energy equally.", "known_error": "They weren't checked against measurements. In four cells of various glasses, VASP's wavenumbers agreed within about 5 cm⁻¹ (root mean square). So small a cell describes the lowest band poorly, and overstates a localised mode's participation ratio.", "columns": ["per cent of the modes", "their mean diffusivity in mm²/s", "per cent of the conductivity at 300 K", "their mean participation ratio at Γ", "per cent of the infrared intensity at Γ, by the Born charges of every cell"], "by_wavenumber_per_cm": {"0 to 100": [6.0, 0.795, 17.8, 0.35, 0.5], "100 to 200": [13.5, 0.564, 27.6, 0.42, 2.5], "200 to 300": [14.1, 0.401, 19.1, 0.43, 4.8], "300 to 400": [13.7, 0.341, 14.1, 0.42, 7.0], "400 to 500": [13.3, 0.316, 11.0, 0.43, 13.3], "500 to 600": [8.5, 0.251, 4.8, 0.36, 5.9], "600 to 700": [4.7, 0.17, 1.4, 0.26, 3.6], "700 to 800": [5.0, 0.18, 1.3, 0.24, 4.3], "800 to 900": [2.8, 0.068, 0.2, 0.12, 5.9], "900 to 1000": [7.2, 0.157, 0.9, 0.17, 26.1], "1000 to 1100": [7.9, 0.232, 1.2, 0.2, 18.7], "1100 to 1200": [3.2, 0.275, 0.4, 0.13, 7.1], "1200 to 1300": [0.1, 0.229, 0.0, 0.05, 0.4]}}, "dielectric_response": {"method": "Perturbation theory in r²SCAN+rVV10 by our DFT code, on a shifted 2×2×2 mesh, with the ions' part from the harmonic modes at Γ. One soft mode can dominate that part in a cell, so these are medians over every cell.", "known_error": "These weren't themselves checked against measurements. In 356 oxide cells both constants were a median 2% above those of a method in VASP, whose static constant erred by about 25% against measured oxides. That one was 1.6 to 1.8 times too high for five of nine films with much La or Zr, and only 0.4 to 0.6 of the four highest measured constants, those of Nb₂O₅, SrTa₂O₆, LaLuO₃ and a bismuth borate.", "electronic_dielectric_constant": 2.54, "static_dielectric_constant": 7.34, "mean_born_charges_e": {"Li": 1.06, "O": -1.73, "Si": 3.14, "Y": 3.54}}, "run_times": ["r²SCAN+rVV10 relaxation, perturbation theory with a field and Allen–Feldman sums in our DFT code, 6 runs (98 to 100 atoms): 324 to 474 s each on 16 vCPUs (AMD EPYC)."]}